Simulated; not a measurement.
{"formula": "Ba2Ag4In3Sn", "space_group": "P-4m2", "property": "electric field gradients and quadrupole couplings", "method": {"name": "r²SCAN", "program": "dft", "known_error": "In our tests on 74 crystals, 83 quadrupole couplings of various elements lay typically 10% from the measured ones, and within 25% four times in five, though small ones can be far off."}, "notes": ["The gradients are for atoms at rest. Vzz is the tensor's principal value of largest size. A coupling is the size of eQVzz/h, for the isotope's tabulated quadrupole moment Q (Stone, IAEA, INDC(NDS)-0833, 2021). A site's number counts its element's sites in the structure's order.", "Spin–orbit coupling is left out, which can move the gradients at and beside In and Sn. In our tests it moved some heavy elements' by next to nothing, and Bi's in Bi₂Se₃ by over half."], "caution": "Some of these results are doubtful; see the notes after them.", "values": {"sites": {"Ba": {"Vzz_1e21_V_per_m2": 1.38, "asymmetry": 0.91, "isotope": "137Ba", "quadrupole_coupling_size_MHz": 7.88, "highest_NQR_line_MHz": 4.45}, "Ag1": {"Vzz_1e21_V_per_m2": 4.06, "asymmetry": 0.0}, "Ag2": {"Vzz_1e21_V_per_m2": 4.12, "asymmetry": 0.0}, "Ag3": {"Vzz_1e21_V_per_m2": 2.19, "asymmetry": 0.49}, "In1": {"Vzz_1e21_V_per_m2": -10.0, "asymmetry": 0.0, "Vzz_axis": "along c", "isotope": "115In", "quadrupole_coupling_size_MHz": 187, "highest_NQR_line_MHz": 31.2}, "In2": {"Vzz_1e21_V_per_m2": -1.08, "asymmetry": 0.15, "Vzz_axis": "along c (towards a neighbouring Ag)", "isotope": "115In", "quadrupole_coupling_size_MHz": 20.1, "highest_NQR_line_MHz": 3.34}, "Sn": {"Vzz_1e21_V_per_m2": -14.1, "asymmetry": 0.0}}}, "structure": {"cell": {"a": 4.862, "c": 11.427}, "sites": [["Ba", "2g", 0, 0.5, 0.2479], ["Ag", "1a", 0, 0, 0], ["Ag", "1b", 0.5, 0.5, 0], ["Ag", "2g", 0, 0.5, 0.6341], ["In", "1c", 0.5, 0.5, 0.5], ["In", "2g", 0, 0.5, 0.8804], ["Sn", "1d", 0, 0, 0.5]], "relaxed_in": "r²SCAN", "starting_structure": "a calculated one from the Alexandria database"}, "ground_state": {"method": "r²SCAN", "program": "dft", "energy_above_hull_meV_per_atom": 48, "magnetic_order": "none"}, "notes_on_the_results": {"notes": ["At In2, a coarser mesh of k-points changes the gradient by 14%.", "By Löwdin's projections, In1's p orbital along the axis of Vzz holds 0.87 electrons, and the two across it 0.66 each on average; In2's p orbital along the axis of Vzz holds 0.83 electrons, and the two across it 0.80 each on average. These counts move charge from anions to cations, so they compare only between sites with like neighbours, and to about 0.03 electron. In our tests such counts followed large changes of a gradient, but not always those of about 10%.", "At Ba, Ag1, Ag2, Ag3 and Sn, a coarser mesh of k-points may change the gradient by up to a quarter, or by 0.04 × 10²¹ V/m² where it is small.", "Where the asymmetry is near 1, Vzz's sign and axis say little."]}, "run_times": {"this_property": ["r²SCAN single point with electric field gradients, 2 runs (10 atoms): 21 s (726 k-points) and 37 s (1,440 k-points) on 16 vCPUs (AMD EPYC).", "r²SCAN single point (10 atoms, 294 k-points): 31 s on 4 vCPUs (AMD EPYC).", "Together these used 18 vCPU-minutes."]}}